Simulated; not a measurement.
{"material": "amorphous Zr₀.₇Sc₀.₃O₁.₁₃N₀.₄₈ on GaN", "family": "amorphous insulators on GaN and silicon carbide", "design": {"channel": "GaN", "host": "Zr", "guest": "Sc", "share": 0.3, "nitrogen": 0.3}, "what": "one periodic stack of amorphous Zr₀.₇Sc₀.₃O₁.₁₃N₀.₄₈ and GaN(0001), with two interfaces", "formula": "Ga120Sc13Zr30H18N143O54", "method": "Quenched from the melt with the learned potential PET-MAD, and partly relaxed in r²SCAN with the channel's inner planes held. The barriers use this stack's line-up, HSE06 edges for the channel, and dielectric-dependent PBE0 edges for the vibrating glass. The channel is two mirrored halves, whose backs are capped with hydrogen and face each other across a gap.", "check_against_measurements": {"summary": "Barriers for holes were compared with 18 photoemission values from three groups, mostly of simple oxides on GaN. A change of insulator within one group's values was 0.63 eV off, against 1.03 eV for predicting no change, but among the metal oxides alone it was hardly better than predicting no change. Barriers for electrons failed the same check (1.6 eV off, no better than no change), and oxynitrides, the interface's own dipole and the other properties are unchecked.", "properties": {"barrier for holes": {"bar": "missed, with an error in a change of 0.63 eV, where 0.5 was allowed and predicting no change gives 1.03", "least_change_taken_as_resolved": "0.65 eV"}}, "failed": {"barrier for electrons": "an error in a change of 1.63 eV, against a bar of 0.50 and 1.60 for predicting no change"}}, "caveats": ["The hybrid's gaps of these glasses can miss those of real films by about 2 eV either way. Silica's is 9.9 eV against a measured 8.9 (Afanas'ev and Stesmans, 2000), and MgO's barriers on GaN are 2.3 eV for holes and 0.1 for electrons, against a measured 1.2 and 2.8 (Supardan and colleagues, 2019)."], "caution": "Some of these results are doubtful; see the notes after them.", "against_photoemission": "This very pair wasn't compared. In the check's ZrO₂ on GaN, the insulator's conduction edge over the channel's valence edge is 0.32 eV below one group's measured value, and the barrier for holes is 0.75 eV above one group's measured value. Nitrogen moves the valence edge, and this design may miss by another amount.", "quench_ps": 13.8, "barriers_ev": {"electrons": 0.626, "holes": 0.139}, "r2scan_gap_at_one_k_point_ev": 2.263, "largest_force_left_ev_angstrom": 0.048, "structure_from_learned_potential": {"lattice_angstrom": [[9.567, 5.524, 0.0], [-9.567, 5.524, 0.0], [0.0, 0.0, 44.67]], "sites_fractional": [["Ga", 0.0008, 0.4939, 0.6297], ["Ga", 0.1671, 0.8318, 0.6301], ["Ga", 0.9977, 0.9972, 0.6285], ["Ga", 0.1628, 0.3277, 0.6274], ["Ga", 0.3297, 0.6603, 0.6271], ["Ga", 0.3335, 0.1614, 0.6299], ["Ga", 0.4946, 0.4946, 0.6297], ["Ga", 0.6653, 0.8271, 0.6273], ["Ga", 0.4993, 0.9955, 0.6266], ["Ga", 0.6606, 0.3299, 0.6279], ["Ga", 0.8313, 0.6645, 0.6277], ["Ga", 0.8279, 0.1607, 0.6254], ["N", 0.1631, 0.6634, 0.6142], ["N", 0.3322, 0.9963, 0.6139], ["N", 0.1671, 0.1622, 0.6148], ["N", 0.3299, 0.4942, 0.6133], ["N", 0.4983, 0.8276, 0.6137], ["N", 0.4951, 0.3297, 0.614], ["N", 0.6631, 0.6598, 0.6139], ["N", 0.8309, 0.9946, 0.6131], ["N", 0.663, 0.1652, 0.6133], ["N", 0.8331, 0.4968, 0.615], ["N", 0.9993, 0.8302, 0.6143], ["N", 0.9966, 0.3283, 0.6132], ["Ga", 0.1659, 0.6666, 0.5704], ["Ga", 0.3326, 0.9996, 0.5702], ["Ga", 0.1672, 0.166, 0.5705], ["Ga", 0.3333, 0.4993, 0.5699], ["Ga", 0.4997, 0.8324, 0.5698], ["Ga", 0.4989, 0.3329, 0.5704], ["Ga", 0.666, 0.6652, 0.5701], ["Ga", 0.8334, 0.9989, 0.5696], ["Ga", 0.666, 0.1669, 0.5695], ["Ga", 0.8338, 0.4997, 0.5706], ["Ga", 0.0003, 0.8329, 0.5704], ["Ga", 0.0001, 0.3336, 0.5697], ["N", 0.0, 0.5, 0.5556], ["N", 0.1667, 0.8333, 0.5556], ["N", 0.0, 0.0, 0.5556], ["N", 0.1667, 0.3333, 0.5556], ["N", 0.3333, 0.6667, 0.5556], ["N", 0.3333, 0.1667, 0.5556], ["N", 0.5, 0.5, 0.5556], ["N", 0.6667, 0.8333, 0.5556], ["N", 0.5, 0.0, 0.5556], ["N", 0.6667, 0.3333, 0.5556], ["N", 0.8333, 0.6667, 0.5556], ["N", 0.8333, 0.1667, 0.5556], ["Ga", 0.0, 0.5, 0.5118], ["Ga", 0.1667, 0.8333, 0.5118], ["Ga", 0.0, 0.0, 0.5118], ["Ga", 0.1667, 0.3333, 0.5118], ["Ga", 0.3333, 0.6667, 0.5118], ["Ga", 0.3333, 0.1667, 0.5118], ["Ga", 0.5, 0.5, 0.5118], ["Ga", 0.6667, 0.8333, 0.5118], ["Ga", 0.5, 0.0, 0.5118], ["Ga", 0.6667, 0.3333, 0.5118], ["Ga", 0.8333, 0.6667, 0.5118], ["Ga", 0.8333, 0.1667, 0.5118], ["N", 0.1667, 0.6667, 0.4975], ["N", 0.3333, 1.0, 0.4975], ["N", 0.1667, 0.1667, 0.4975], ["N", 0.3333, 0.5, 0.4975], ["N", 0.5, 0.8333, 0.4975], ["N", 0.5, 0.3333, 0.4975], ["N", 0.6667, 0.6667, 0.4975], ["N", 0.8333, 1.0, 0.4975], ["N", 0.6667, 0.1667, 0.4975], ["N", 0.8333, 0.5, 0.4975], ["N", 0.0, 0.8333, 0.4975], ["N", 1.0, 0.3333, 0.4975], ["Ga", 0.1667, 0.6667, 0.4537], ["Ga", 0.3333, 1.0, 0.4537], ["Ga", 0.1667, 0.1667, 0.4537], ["Ga", 0.3333, 0.5, 0.4537], ["Ga", 0.5, 0.8333, 0.4537], ["Ga", 0.5, 0.3333, 0.4537], ["Ga", 0.6667, 0.6667, 0.4537], ["Ga", 0.8333, 1.0, 0.4537], ["Ga", 0.6667, 0.1667, 0.4537], ["Ga", 0.8333, 0.5, 0.4537], ["Ga", 0.0, 0.8333, 0.4537], ["Ga", 1.0, 0.3333, 0.4537], ["N", 0.0, 0.5, 0.4394], ["N", 0.1667, 0.8333, 0.4394], ["N", 0.0, 0.0, 0.4394], ["N", 0.1667, 0.3333, 0.4394], ["N", 0.3333, 0.6667, 0.4394], ["N", 0.3333, 0.1667, 0.4394], ["N", 0.5, 0.5, 0.4394], ["N", 0.6667, 0.8333, 0.4394], ["N", 0.5, 0.0, 0.4394], ["N", 0.6667, 0.3333, 0.4394], ["N", 0.8333, 0.6667, 0.4394], ["N", 0.8333, 0.1667, 0.4394], ["Ga", 0.0, 0.5, 0.3955], ["Ga", 0.1667, 0.8333, 0.3955], ["Ga", 0.0, 0.0, 0.3955], ["Ga", 0.1667, 0.3333, 0.3955], ["Ga", 0.3333, 0.6667, 0.3955], ["Ga", 0.3333, 0.1667, 0.3955], ["Ga", 0.5, 0.5, 0.3955], ["Ga", 0.6667, 0.8333, 0.3955], ["Ga", 0.5, 0.0, 0.3955], ["Ga", 0.6667, 0.3333, 0.3955], ["Ga", 0.8333, 0.6667, 0.3955], ["Ga", 0.8333, 0.1667, 0.3955], ["N", 0.1667, 0.6667, 0.3812], ["N", 0.3333, 1.0, 0.3812], ["N", 0.1667, 0.1667, 0.3812], ["N", 0.3333, 0.5, 0.3812], ["N", 0.5, 0.8333, 0.3812], ["N", 0.5, 0.3333, 0.3812], ["N", 0.6667, 0.6667, 0.3812], ["N", 0.8333, 1.0, 0.3812], ["N", 0.6667, 0.1667, 0.3812], ["N", 0.8333, 0.5, 0.3812], ["N", 0.0, 0.8333, 0.3812], ["N", 1.0, 0.3333, 0.3812], ["H", 0.3333, 1.0, 0.3584], ["H", 0.1667, 0.1667, 0.3584], ["H", 0.3333, 0.5, 0.3584], ["H", 0.5, 0.8333, 0.3584], ["H", 0.6667, 0.6667, 0.3584], ["H", 0.6667, 0.1667, 0.3584], ["H", 0.8333, 0.5, 0.3584], ["H", 0.0, 0.8333, 0.3584], ["H", 1.0, 0.3333, 0.3584], ["Ga", 0.0074, 0.5069, 0.9982], ["Ga", 0.1706, 0.8414, 0.001], ["Ga", 0.997, 0.0038, 0.0005], ["Ga", 0.17, 0.3392, 0.0012], ["Ga", 0.3357, 0.6734, 0.0015], ["Ga", 0.3367, 0.1725, 0.0002], ["Ga", 0.5061, 0.5111, 0.9995], ["Ga", 0.6691, 0.84, 0.0015], ["Ga", 0.4995, 0.0027, 0.9989], ["Ga", 0.671, 0.3395, 0.9977], ["Ga", 0.8354, 0.6719, 0.0013], ["Ga", 0.8367, 0.1748, 0.0004], ["N", 0.1686, 0.6731, 0.0147], ["N", 0.3368, 0.0073, 0.0144], ["N", 0.1683, 0.1703, 0.0138], ["N", 0.3368, 0.5055, 0.0145], ["N", 0.5022, 0.8391, 0.0148], ["N", 0.5043, 0.3396, 0.0132], ["N", 0.6716, 0.6749, 0.0154], ["N", 0.834, 0.0073, 0.0149], ["N", 0.6663, 0.1712, 0.0129], ["N", 0.8373, 0.5037, 0.0131], ["N", 0.0022, 0.84, 0.0145], ["N", 0.0037, 0.3401, 0.0144], ["Ga", 0.1664, 0.667, 0.0583], ["Ga", 0.3342, 0.001, 0.0582], ["Ga", 0.1671, 0.167, 0.0581], ["Ga", 0.3343, 0.5008, 0.0583], ["Ga", 0.5004, 0.8343, 0.0584], ["Ga", 0.5012, 0.3343, 0.0575], ["Ga", 0.6672, 0.6675, 0.0586], ["Ga", 0.8334, 0.001, 0.0585], ["Ga", 0.6662, 0.1673, 0.0574], ["Ga", 0.8338, 0.4999, 0.0575], ["Ga", 0.0004, 0.8342, 0.0583], ["Ga", 0.0004, 0.3344, 0.0582], ["N", 0.0, 0.5, 0.0725], ["N", 0.1667, 0.8333, 0.0725], ["N", 0.0, 0.0, 0.0725], ["N", 0.1667, 0.3333, 0.0725], ["N", 0.3333, 0.6667, 0.0725], ["N", 0.3333, 0.1667, 0.0725], ["N", 0.5, 0.5, 0.0725], ["N", 0.6667, 0.8333, 0.0725], ["N", 0.5, 0.0, 0.0725], ["N", 0.6667, 0.3333, 0.0725], ["N", 0.8333, 0.6667, 0.0725], ["N", 0.8333, 0.1667, 0.0725], ["Ga", 0.0, 0.5, 0.1163], ["Ga", 0.1667, 0.8333, 0.1163], ["Ga", 0.0, 0.0, 0.1163], ["Ga", 0.1667, 0.3333, 0.1163], ["Ga", 0.3333, 0.6667, 0.1163], ["Ga", 0.3333, 0.1667, 0.1163], ["Ga", 0.5, 0.5, 0.1163], ["Ga", 0.6667, 0.8333, 0.1163], ["Ga", 0.5, 0.0, 0.1163], ["Ga", 0.6667, 0.3333, 0.1163], ["Ga", 0.8333, 0.6667, 0.1163], ["Ga", 0.8333, 0.1667, 0.1163], ["N", 0.1667, 0.6667, 0.1306], ["N", 0.3333, 1.0, 0.1306], ["N", 0.1667, 0.1667, 0.1306], ["N", 0.3333, 0.5, 0.1306], ["N", 0.5, 0.8333, 0.1306], ["N", 0.5, 0.3333, 0.1306], ["N", 0.6667, 0.6667, 0.1306], ["N", 0.8333, 1.0, 0.1306], ["N", 0.6667, 0.1667, 0.1306], ["N", 0.8333, 0.5, 0.1306], ["N", 0.0, 0.8333, 0.1306], ["N", 1.0, 0.3333, 0.1306], ["Ga", 0.1667, 0.6667, 0.1744], ["Ga", 0.3333, 1.0, 0.1744], ["Ga", 0.1667, 0.1667, 0.1744], ["Ga", 0.3333, 0.5, 0.1744], ["Ga", 0.5, 0.8333, 0.1744], ["Ga", 0.5, 0.3333, 0.1744], ["Ga", 0.6667, 0.6667, 0.1744], ["Ga", 0.8333, 1.0, 0.1744], ["Ga", 0.6667, 0.1667, 0.1744], ["Ga", 0.8333, 0.5, 0.1744], ["Ga", 0.0, 0.8333, 0.1744], ["Ga", 1.0, 0.3333, 0.1744], ["N", 0.0, 0.5, 0.1888], ["N", 0.1667, 0.8333, 0.1888], ["N", 0.0, 0.0, 0.1888], ["N", 0.1667, 0.3333, 0.1888], ["N", 0.3333, 0.6667, 0.1888], ["N", 0.3333, 0.1667, 0.1888], ["N", 0.5, 0.5, 0.1888], ["N", 0.6667, 0.8333, 0.1888], ["N", 0.5, 0.0, 0.1888], ["N", 0.6667, 0.3333, 0.1888], ["N", 0.8333, 0.6667, 0.1888], ["N", 0.8333, 0.1667, 0.1888], ["Ga", 0.0, 0.5, 0.2326], ["Ga", 0.1667, 0.8333, 0.2326], ["Ga", 0.0, 0.0, 0.2326], ["Ga", 0.1667, 0.3333, 0.2326], ["Ga", 0.3333, 0.6667, 0.2326], ["Ga", 0.3333, 0.1667, 0.2326], ["Ga", 0.5, 0.5, 0.2326], ["Ga", 0.6667, 0.8333, 0.2326], ["Ga", 0.5, 0.0, 0.2326], ["Ga", 0.6667, 0.3333, 0.2326], ["Ga", 0.8333, 0.6667, 0.2326], ["Ga", 0.8333, 0.1667, 0.2326], ["N", 0.1667, 0.6667, 0.2469], ["N", 0.3333, 1.0, 0.2469], ["N", 0.1667, 0.1667, 0.2469], ["N", 0.3333, 0.5, 0.2469], ["N", 0.5, 0.8333, 0.2469], ["N", 0.5, 0.3333, 0.2469], ["N", 0.6667, 0.6667, 0.2469], ["N", 0.8333, 1.0, 0.2469], ["N", 0.6667, 0.1667, 0.2469], ["N", 0.8333, 0.5, 0.2469], ["N", 0.0, 0.8333, 0.2469], ["N", 1.0, 0.3333, 0.2469], ["H", 0.3333, 1.0, 0.2697], ["H", 0.1667, 0.1667, 0.2697], ["H", 0.3333, 0.5, 0.2697], ["H", 0.5, 0.8333, 0.2697], ["H", 0.6667, 0.6667, 0.2697], ["H", 0.6667, 0.1667, 0.2697], ["H", 0.8333, 0.5, 0.2697], ["H", 0.0, 0.8333, 0.2697], ["H", 1.0, 0.3333, 0.2697], ["O", 0.8114, 0.1377, 0.6668], ["Zr", 0.7227, 0.5464, 0.7628], ["O", 0.2926, 0.2282, 0.7907], ["Zr", 0.6396, 0.6586, 0.6993], ["N", 0.1452, 0.7621, 0.9014], ["N", 0.1883, 0.0359, 0.9061], ["Zr", 0.0066, 0.851, 0.6949], ["Zr", 0.2002, 0.5078, 0.9339], ["N", 0.9956, 0.4743, 0.673], ["Zr", 0.8303, 0.4848, 0.6912], ["Zr", 0.377, 0.9971, 0.6968], ["N", 0.0565, 0.4202, 0.8996], ["Sc", 0.8185, 0.0429, 0.9304], ["Sc", 0.9776, 0.2228, 0.7631], ["N", 0.0285, 0.5157, 0.9554], ["O", 0.6745, 0.4917, 0.7191], ["O", 0.3959, 0.6211, 0.7796], ["Zr", 0.7046, 0.698, 0.9328], ["Zr", 0.2211, 0.5654, 0.8124], ["Zr", 0.8387, 0.3892, 0.8074], ["N", 0.541, 0.9908, 0.7278], ["O", 0.3062, 0.2731, 0.7311], ["O", 0.1405, 0.214, 0.8514], ["Sc", 0.9042, 0.7437, 0.8143], ["O", 0.4652, 0.5315, 0.7279], ["Zr", 0.7202, 0.5059, 0.866], ["O", 0.1717, 0.8508, 0.9594], ["N", 0.4663, 0.3588, 0.8508], ["O", 0.6639, 0.8157, 0.6693], ["Zr", 0.8529, 0.3499, 0.9288], ["O", 0.654, 0.3462, 0.6695], ["Zr", 0.5907, 0.1287, 0.8779], ["O", 0.3357, 0.1785, 0.9571], ["Sc", 0.3026, 0.1914, 0.8731], ["O", 0.9941, 0.6542, 0.7183], ["O", 0.6077, 0.7991, 0.7254], ["O", 0.4284, 0.0878, 0.789], ["O", 0.1322, 0.9496, 0.7311], ["O", 0.9609, 0.0516, 0.782], ["O", 0.8275, 0.6643, 0.6712], ["O", 0.143, 0.3195, 0.6693], ["O", 0.155, 0.3834, 0.7856], ["O", 0.6735, 0.8518, 0.9592], ["O", 0.6771, 0.3456, 0.9542], ["O", 0.3779, 0.6413, 0.9019], ["Zr", 0.1476, 0.1589, 0.9347], ["Zr", 0.4254, 0.7851, 0.7478], ["Sc", 0.0995, 0.0761, 0.8152], ["N", 0.798, 0.2052, 0.7855], ["O", 0.2399, 0.0211, 0.8459], ["N", 0.4546, 0.9303, 0.8992], ["Zr", 0.986, 0.2496, 0.8675], ["O", 0.2759, 0.8321, 0.7286], ["Sc", 0.2889, 0.1079, 0.7548], ["O", 0.5249, 0.4795, 0.7882], ["N", 0.1171, 0.8994, 0.7928], ["O", 0.8648, 0.5107, 0.9014], ["O", 0.2572, 0.751, 0.7827], ["O", 0.6164, 0.8759, 0.7833], ["O", 0.5037, 0.9974, 0.8392], ["O", 0.6739, 0.8489, 0.9053], ["Sc", 0.7914, 0.904, 0.7542], ["Zr", 0.3321, 0.4125, 0.7641], ["O", 0.8808, 0.7952, 0.8997], ["O", 0.9594, 0.9107, 0.8426], ["Zr", 0.4181, 0.7861, 0.8647], ["O", 0.9927, 0.1316, 0.9052], ["N", 0.2344, 0.7316, 0.843], ["O", 0.8406, 0.1928, 0.9588], ["O", 0.9929, 0.9848, 0.6695], ["Sc", 0.7755, 0.8594, 0.8653], ["O", 0.475, 0.1889, 0.9018], ["Zr", 0.2931, 0.9161, 0.8152], ["O", 0.8502, 0.6912, 0.9593], ["Zr", 0.3223, 0.9723, 0.9268], ["N", 0.0237, 0.4306, 0.8359], ["N", 0.6886, 0.3195, 0.8411], ["O", 0.3074, 0.6321, 0.6682], ["Zr", 0.5113, 0.3662, 0.9351], ["N", 0.3812, 0.5868, 0.8393], ["O", 0.3393, 0.6771, 0.9597], ["Sc", 0.48, 0.3247, 0.6981], ["N", 0.1792, 0.8419, 0.673], ["O", 0.3628, 0.154, 0.6716], ["O", 0.4658, 0.1705, 0.7275], ["O", 0.9831, 0.0262, 0.9592], ["N", 0.7719, 0.182, 0.8992], ["Zr", 0.5052, 0.2927, 0.8093], ["N", 0.9159, 0.599, 0.7831], ["Zr", 0.665, 0.1886, 0.7486], ["Zr", 0.6732, 0.9782, 0.6963], ["O", 0.8307, 0.7794, 0.7257], ["O", 0.9319, 0.6431, 0.8501], ["O", 0.1112, 0.3491, 0.727], ["O", 0.4734, 0.9755, 0.9577], ["O", 0.1794, 0.3433, 0.9585], ["Zr", 0.9626, 0.2764, 0.6953], ["N", 0.6903, 0.6531, 0.8434], ["O", 0.3198, 0.339, 0.9065], ["O", 0.7542, 0.7336, 0.7841], ["O", 0.8129, 0.3266, 0.7198], ["N", 0.6108, 0.5271, 0.9024], ["Zr", 0.4414, 0.5024, 0.875], ["N", 0.4793, 0.4917, 0.6723], ["O", 0.2866, 0.618, 0.7238], ["N", 0.54, 0.5335, 0.9582], ["O", 0.512, 0.9863, 0.6683], ["N", 0.6639, 0.3506, 0.7771], ["N", 0.84, 0.0929, 0.727], ["Sc", 0.0116, 0.6848, 0.9378], ["Zr", 0.3006, 0.4773, 0.695], ["Zr", 0.568, 0.6833, 0.8097], ["O", 0.8319, 0.0758, 0.8463], ["Sc", 0.6842, 0.0275, 0.8155], ["O", 0.6056, 0.8382, 0.8417], ["Zr", 0.0557, 0.5768, 0.8718], ["Sc", 0.4957, 0.8218, 0.9338], ["Zr", 0.067, 0.8721, 0.8789], ["Zr", 0.0963, 0.7622, 0.7587], ["Sc", 0.167, 0.6668, 0.694]]}, "structure_after_r2scan": {"lattice_angstrom": [[9.567, 5.524, 0.0], [-9.567, 5.524, 0.0], [0.0, 0.0, 44.67]], "sites_fractional": [["Ga", 0.0005, 0.4919, 0.6299], ["Ga", 0.1672, 0.8301, 0.6302], ["Ga", 0.9978, 0.9954, 0.6285], ["Ga", 0.1623, 0.3257, 0.6277], ["Ga", 0.3293, 0.658, 0.6275], ["Ga", 0.3341, 0.1594, 0.6298], ["Ga", 0.4941, 0.4927, 0.63], ["Ga", 0.6651, 0.8255, 0.6273], ["Ga", 0.4989, 0.9933, 0.6267], ["Ga", 0.6613, 0.3287, 0.6279], ["Ga", 0.8313, 0.6629, 0.6279], ["Ga", 0.8281, 0.1587, 0.6256], ["N", 0.1635, 0.6616, 0.6143], ["N", 0.3326, 0.9946, 0.6138], ["N", 0.1674, 0.1608, 0.6149], ["N", 0.3292, 0.4921, 0.6134], ["N", 0.4979, 0.8255, 0.6137], ["N", 0.4956, 0.3283, 0.614], ["N", 0.6631, 0.6583, 0.614], ["N", 0.8308, 0.9928, 0.6131], ["N", 0.6631, 0.1633, 0.6134], ["N", 0.8332, 0.4955, 0.6148], ["N", 0.9992, 0.8286, 0.6143], ["N", 0.9966, 0.3261, 0.6133], ["Ga", 0.1659, 0.6664, 0.5706], ["Ga", 0.3327, 0.9994, 0.5703], ["Ga", 0.1673, 0.166, 0.5706], ["Ga", 0.3332, 0.499, 0.5701], ["Ga", 0.4996, 0.832, 0.5699], ["Ga", 0.4989, 0.3329, 0.5705], ["Ga", 0.666, 0.665, 0.5703], ["Ga", 0.8334, 0.9988, 0.5697], ["Ga", 0.666, 0.1668, 0.5697], ["Ga", 0.8339, 0.4997, 0.5707], ["Ga", 0.0003, 0.8327, 0.5705], ["Ga", 0.0002, 0.3334, 0.5699], ["N", 0.0, 0.5, 0.5556], ["N", 0.1667, 0.8333, 0.5556], ["N", 0.0, 0.0, 0.5556], ["N", 0.1667, 0.3333, 0.5556], ["N", 0.3333, 0.6667, 0.5556], ["N", 0.3333, 0.1667, 0.5556], ["N", 0.5, 0.5, 0.5556], ["N", 0.6667, 0.8333, 0.5556], ["N", 0.5, 0.0, 0.5556], ["N", 0.6667, 0.3333, 0.5556], ["N", 0.8333, 0.6667, 0.5556], ["N", 0.8333, 0.1667, 0.5556], ["Ga", 0.0, 0.5, 0.5118], ["Ga", 0.1667, 0.8333, 0.5118], ["Ga", 0.0, 0.0, 0.5118], ["Ga", 0.1667, 0.3333, 0.5118], ["Ga", 0.3333, 0.6667, 0.5118], ["Ga", 0.3333, 0.1667, 0.5118], ["Ga", 0.5, 0.5, 0.5118], ["Ga", 0.6667, 0.8333, 0.5118], ["Ga", 0.5, 0.0, 0.5118], ["Ga", 0.6667, 0.3333, 0.5118], ["Ga", 0.8333, 0.6667, 0.5118], ["Ga", 0.8333, 0.1667, 0.5118], ["N", 0.1667, 0.6667, 0.4975], ["N", 0.3333, 1.0, 0.4975], ["N", 0.1667, 0.1667, 0.4975], ["N", 0.3333, 0.5, 0.4975], ["N", 0.5, 0.8333, 0.4975], ["N", 0.5, 0.3333, 0.4975], ["N", 0.6667, 0.6667, 0.4975], ["N", 0.8333, 1.0, 0.4975], ["N", 0.6667, 0.1667, 0.4975], ["N", 0.8333, 0.5, 0.4975], ["N", 0.0, 0.8333, 0.4975], ["N", 1.0, 0.3333, 0.4975], ["Ga", 0.1667, 0.6667, 0.4537], ["Ga", 0.3333, 1.0, 0.4537], ["Ga", 0.1667, 0.1667, 0.4537], ["Ga", 0.3333, 0.5, 0.4537], ["Ga", 0.5, 0.8333, 0.4537], ["Ga", 0.5, 0.3333, 0.4537], ["Ga", 0.6667, 0.6667, 0.4537], ["Ga", 0.8333, 1.0, 0.4537], ["Ga", 0.6667, 0.1667, 0.4537], ["Ga", 0.8333, 0.5, 0.4537], ["Ga", 0.0, 0.8333, 0.4537], ["Ga", 1.0, 0.3333, 0.4537], ["N", 0.0, 0.5, 0.4394], ["N", 0.1667, 0.8333, 0.4394], ["N", 0.0, 0.0, 0.4394], ["N", 0.1667, 0.3333, 0.4394], ["N", 0.3333, 0.6667, 0.4394], ["N", 0.3333, 0.1667, 0.4394], ["N", 0.5, 0.5, 0.4394], ["N", 0.6667, 0.8333, 0.4394], ["N", 0.5, 0.0, 0.4394], ["N", 0.6667, 0.3333, 0.4394], ["N", 0.8333, 0.6667, 0.4394], ["N", 0.8333, 0.1667, 0.4394], ["Ga", 0.0, 0.5, 0.3955], ["Ga", 0.1667, 0.8333, 0.3955], ["Ga", 0.0, 0.0, 0.3955], ["Ga", 0.1667, 0.3333, 0.3955], ["Ga", 0.3333, 0.6667, 0.3955], ["Ga", 0.3333, 0.1667, 0.3955], ["Ga", 0.5, 0.5, 0.3955], ["Ga", 0.6667, 0.8333, 0.3955], ["Ga", 0.5, 0.0, 0.3955], ["Ga", 0.6667, 0.3333, 0.3955], ["Ga", 0.8333, 0.6667, 0.3955], ["Ga", 0.8333, 0.1667, 0.3955], ["N", 0.1667, 0.6667, 0.3812], ["N", 0.3333, 1.0, 0.3812], ["N", 0.1667, 0.1667, 0.3812], ["N", 0.3333, 0.5, 0.3812], ["N", 0.5, 0.8333, 0.3812], ["N", 0.5, 0.3333, 0.3812], ["N", 0.6667, 0.6667, 0.3812], ["N", 0.8333, 1.0, 0.3812], ["N", 0.6667, 0.1667, 0.3812], ["N", 0.8333, 0.5, 0.3812], ["N", 0.0, 0.8333, 0.3812], ["N", 1.0, 0.3333, 0.3812], ["H", 0.3333, 1.0, 0.3584], ["H", 0.1667, 0.1667, 0.3584], ["H", 0.3333, 0.5, 0.3584], ["H", 0.5, 0.8333, 0.3584], ["H", 0.6667, 0.6667, 0.3584], ["H", 0.6667, 0.1667, 0.3584], ["H", 0.8333, 0.5, 0.3584], ["H", 0.0, 0.8333, 0.3584], ["H", 1.0, 0.3333, 0.3584], ["Ga", 0.0074, 0.5077, 0.998], ["Ga", 0.1702, 0.8412, 0.0006], ["Ga", 0.9971, 0.0045, 0.0001], ["Ga", 0.1697, 0.3395, 0.0009], ["Ga", 0.3356, 0.6736, 0.0014], ["Ga", 0.336, 0.1723, 0.9999], ["Ga", 0.5058, 0.5113, 0.9991], ["Ga", 0.6688, 0.8405, 0.0013], ["Ga", 0.4989, 0.0027, 0.9988], ["Ga", 0.6707, 0.3394, 0.9978], ["Ga", 0.8353, 0.6723, 0.0012], ["Ga", 0.8364, 0.1748, 0.0003], ["N", 0.169, 0.6739, 0.0148], ["N", 0.3361, 0.0073, 0.0144], ["N", 0.1683, 0.1708, 0.0138], ["N", 0.3366, 0.5057, 0.0145], ["N", 0.5022, 0.8394, 0.0149], ["N", 0.504, 0.3395, 0.0132], ["N", 0.6715, 0.6754, 0.0153], ["N", 0.8342, 0.0077, 0.0149], ["N", 0.6662, 0.1711, 0.0131], ["N", 0.837, 0.5041, 0.0132], ["N", 0.0023, 0.8406, 0.0144], ["N", 0.0037, 0.3403, 0.0144], ["Ga", 0.1664, 0.6671, 0.0581], ["Ga", 0.334, 0.001, 0.058], ["Ga", 0.167, 0.1671, 0.0579], ["Ga", 0.3342, 0.5007, 0.0581], ["Ga", 0.5003, 0.8344, 0.0583], ["Ga", 0.5011, 0.3342, 0.0573], ["Ga", 0.6672, 0.6676, 0.0584], ["Ga", 0.8335, 0.001, 0.0583], ["Ga", 0.6661, 0.1672, 0.0573], ["Ga", 0.8339, 0.4999, 0.0574], ["Ga", 0.0004, 0.8344, 0.0581], ["Ga", 0.0005, 0.3346, 0.058], ["N", 0.0, 0.5, 0.0725], ["N", 0.1667, 0.8333, 0.0725], ["N", 0.0, 0.0, 0.0725], ["N", 0.1667, 0.3333, 0.0725], ["N", 0.3333, 0.6667, 0.0725], ["N", 0.3333, 0.1667, 0.0725], ["N", 0.5, 0.5, 0.0725], ["N", 0.6667, 0.8333, 0.0725], ["N", 0.5, 0.0, 0.0725], ["N", 0.6667, 0.3333, 0.0725], ["N", 0.8333, 0.6667, 0.0725], ["N", 0.8333, 0.1667, 0.0725], ["Ga", 0.0, 0.5, 0.1163], ["Ga", 0.1667, 0.8333, 0.1163], ["Ga", 0.0, 0.0, 0.1163], ["Ga", 0.1667, 0.3333, 0.1163], ["Ga", 0.3333, 0.6667, 0.1163], ["Ga", 0.3333, 0.1667, 0.1163], ["Ga", 0.5, 0.5, 0.1163], ["Ga", 0.6667, 0.8333, 0.1163], ["Ga", 0.5, 0.0, 0.1163], ["Ga", 0.6667, 0.3333, 0.1163], ["Ga", 0.8333, 0.6667, 0.1163], ["Ga", 0.8333, 0.1667, 0.1163], ["N", 0.1667, 0.6667, 0.1306], ["N", 0.3333, 1.0, 0.1306], ["N", 0.1667, 0.1667, 0.1306], ["N", 0.3333, 0.5, 0.1306], ["N", 0.5, 0.8333, 0.1306], ["N", 0.5, 0.3333, 0.1306], ["N", 0.6667, 0.6667, 0.1306], ["N", 0.8333, 1.0, 0.1306], ["N", 0.6667, 0.1667, 0.1306], ["N", 0.8333, 0.5, 0.1306], ["N", 0.0, 0.8333, 0.1306], ["N", 1.0, 0.3333, 0.1306], ["Ga", 0.1667, 0.6667, 0.1744], ["Ga", 0.3333, 1.0, 0.1744], ["Ga", 0.1667, 0.1667, 0.1744], ["Ga", 0.3333, 0.5, 0.1744], ["Ga", 0.5, 0.8333, 0.1744], ["Ga", 0.5, 0.3333, 0.1744], ["Ga", 0.6667, 0.6667, 0.1744], ["Ga", 0.8333, 1.0, 0.1744], ["Ga", 0.6667, 0.1667, 0.1744], ["Ga", 0.8333, 0.5, 0.1744], ["Ga", 0.0, 0.8333, 0.1744], ["Ga", 1.0, 0.3333, 0.1744], ["N", 0.0, 0.5, 0.1888], ["N", 0.1667, 0.8333, 0.1888], ["N", 0.0, 0.0, 0.1888], ["N", 0.1667, 0.3333, 0.1888], ["N", 0.3333, 0.6667, 0.1888], ["N", 0.3333, 0.1667, 0.1888], ["N", 0.5, 0.5, 0.1888], ["N", 0.6667, 0.8333, 0.1888], ["N", 0.5, 0.0, 0.1888], ["N", 0.6667, 0.3333, 0.1888], ["N", 0.8333, 0.6667, 0.1888], ["N", 0.8333, 0.1667, 0.1888], ["Ga", 0.0, 0.5, 0.2326], ["Ga", 0.1667, 0.8333, 0.2326], ["Ga", 0.0, 0.0, 0.2326], ["Ga", 0.1667, 0.3333, 0.2326], ["Ga", 0.3333, 0.6667, 0.2326], ["Ga", 0.3333, 0.1667, 0.2326], ["Ga", 0.5, 0.5, 0.2326], ["Ga", 0.6667, 0.8333, 0.2326], ["Ga", 0.5, 0.0, 0.2326], ["Ga", 0.6667, 0.3333, 0.2326], ["Ga", 0.8333, 0.6667, 0.2326], ["Ga", 0.8333, 0.1667, 0.2326], ["N", 0.1667, 0.6667, 0.2469], ["N", 0.3333, 1.0, 0.2469], ["N", 0.1667, 0.1667, 0.2469], ["N", 0.3333, 0.5, 0.2469], ["N", 0.5, 0.8333, 0.2469], ["N", 0.5, 0.3333, 0.2469], ["N", 0.6667, 0.6667, 0.2469], ["N", 0.8333, 1.0, 0.2469], ["N", 0.6667, 0.1667, 0.2469], ["N", 0.8333, 0.5, 0.2469], ["N", 0.0, 0.8333, 0.2469], ["N", 1.0, 0.3333, 0.2469], ["H", 0.3333, 1.0, 0.2697], ["H", 0.1667, 0.1667, 0.2697], ["H", 0.3333, 0.5, 0.2697], ["H", 0.5, 0.8333, 0.2697], ["H", 0.6667, 0.6667, 0.2697], ["H", 0.6667, 0.1667, 0.2697], ["H", 0.8333, 0.5, 0.2697], ["H", 0.0, 0.8333, 0.2697], ["H", 1.0, 0.3333, 0.2697], ["O", 0.8118, 0.1359, 0.6667], ["Zr", 0.7205, 0.546, 0.7626], ["O", 0.2908, 0.2301, 0.7899], ["Zr", 0.6398, 0.6584, 0.6995], ["N", 0.1456, 0.7657, 0.9013], ["N", 0.1875, 0.038, 0.9058], ["Zr", 0.0065, 0.8491, 0.6948], ["Zr", 0.2002, 0.5103, 0.9339], ["N", 0.995, 0.4728, 0.6729], ["Zr", 0.8312, 0.4837, 0.6919], ["Zr", 0.3754, 0.9932, 0.6971], ["N", 0.0555, 0.422, 0.8997], ["Sc", 0.8174, 0.0457, 0.9301], ["Sc", 0.9762, 0.2233, 0.7635], ["N", 0.0271, 0.5183, 0.9553], ["O", 0.6738, 0.4913, 0.7188], ["O", 0.3951, 0.6209, 0.7801], ["Zr", 0.7032, 0.6996, 0.9328], ["Zr", 0.2206, 0.5671, 0.8126], ["Zr", 0.838, 0.3902, 0.8074], ["N", 0.5386, 0.9891, 0.7274], ["O", 0.3084, 0.2778, 0.73], ["O", 0.1389, 0.2148, 0.851], ["Sc", 0.9025, 0.7444, 0.8144], ["O", 0.4698, 0.5364, 0.7285], ["Zr", 0.7205, 0.5091, 0.8663], ["O", 0.1685, 0.851, 0.9593], ["N", 0.4646, 0.3614, 0.8508], ["O", 0.6628, 0.8131, 0.669], ["Zr", 0.8528, 0.3519, 0.9293], ["O", 0.6563, 0.3457, 0.6693], ["Zr", 0.5896, 0.1291, 0.8783], ["O", 0.3337, 0.1783, 0.9571], ["Sc", 0.3005, 0.1934, 0.8724], ["O", 0.9933, 0.6524, 0.7183], ["O", 0.6099, 0.801, 0.7253], ["O", 0.4275, 0.0893, 0.7885], ["O", 0.1376, 0.9502, 0.7303], ["O", 0.9607, 0.0518, 0.7815], ["O", 0.8285, 0.6628, 0.671], ["O", 0.1418, 0.3172, 0.6694], ["O", 0.1538, 0.3852, 0.7856], ["O", 0.6718, 0.8534, 0.9595], ["O", 0.676, 0.347, 0.9548], ["O", 0.3764, 0.6445, 0.9022], ["Zr", 0.147, 0.1621, 0.934], ["Zr", 0.4257, 0.7834, 0.7478], ["Sc", 0.1002, 0.0768, 0.8145], ["N", 0.7963, 0.2049, 0.786], ["O", 0.2416, 0.0251, 0.8452], ["N", 0.4544, 0.9329, 0.8994], ["Zr", 0.9864, 0.2513, 0.8671], ["O", 0.2747, 0.8255, 0.7281], ["Sc", 0.2901, 0.1121, 0.7538], ["O", 0.5248, 0.4795, 0.7884], ["N", 0.1157, 0.8996, 0.7927], ["O", 0.8643, 0.5115, 0.9017], ["O", 0.2576, 0.7526, 0.7828], ["O", 0.6155, 0.8763, 0.7832], ["O", 0.5027, 0.9978, 0.8392], ["O", 0.6748, 0.8515, 0.9054], ["Sc", 0.7916, 0.904, 0.7545], ["Zr", 0.3312, 0.4146, 0.7641], ["O", 0.8812, 0.7943, 0.9005], ["O", 0.9597, 0.9132, 0.8425], ["Zr", 0.4183, 0.7879, 0.8646], ["O", 0.9911, 0.1327, 0.9051], ["N", 0.2348, 0.7335, 0.8431], ["O", 0.8392, 0.1943, 0.9591], ["O", 0.9926, 0.9816, 0.6693], ["Sc", 0.7763, 0.8641, 0.8652], ["O", 0.4758, 0.1922, 0.9018], ["Zr", 0.2936, 0.9175, 0.815], ["O", 0.8471, 0.6908, 0.9596], ["Zr", 0.3192, 0.973, 0.9267], ["N", 0.0229, 0.4324, 0.8363], ["N", 0.6863, 0.3237, 0.8406], ["O", 0.3055, 0.6274, 0.6684], ["Zr", 0.5103, 0.3659, 0.9351], ["N", 0.3811, 0.5906, 0.8397], ["O", 0.3389, 0.6777, 0.96], ["Sc", 0.4828, 0.3217, 0.6972], ["N", 0.1781, 0.8377, 0.6729], ["O", 0.3639, 0.1509, 0.6711], ["O", 0.4645, 0.1688, 0.7271], ["O", 0.9839, 0.0291, 0.9591], ["N", 0.7711, 0.1832, 0.8996], ["Zr", 0.5045, 0.2927, 0.8089], ["N", 0.9152, 0.6001, 0.7832], ["Zr", 0.6637, 0.1853, 0.7488], ["Zr", 0.6721, 0.9762, 0.6961], ["O", 0.8321, 0.7799, 0.7256], ["O", 0.9319, 0.6463, 0.8506], ["O", 0.109, 0.3457, 0.7272], ["O", 0.4706, 0.9758, 0.958], ["O", 0.1786, 0.3458, 0.9586], ["Zr", 0.9611, 0.2745, 0.6956], ["N", 0.6924, 0.6568, 0.8434], ["O", 0.3175, 0.3398, 0.9062], ["O", 0.7532, 0.7339, 0.784], ["O", 0.8113, 0.325, 0.7201], ["N", 0.6101, 0.5275, 0.9028], ["Zr", 0.4401, 0.5031, 0.8749], ["N", 0.4789, 0.489, 0.6725], ["O", 0.2861, 0.6119, 0.7244], ["N", 0.5369, 0.5337, 0.9579], ["O", 0.5098, 0.982, 0.6682], ["N", 0.6631, 0.3501, 0.7768], ["N", 0.8371, 0.0935, 0.7274], ["Sc", 0.0078, 0.6873, 0.9372], ["Zr", 0.3003, 0.4728, 0.6955], ["Zr", 0.5677, 0.6844, 0.8098], ["O", 0.8313, 0.0769, 0.8465], ["Sc", 0.6833, 0.0278, 0.8155], ["O", 0.6065, 0.8399, 0.8417], ["Zr", 0.055, 0.5787, 0.8719], ["Sc", 0.4941, 0.8238, 0.9339], ["Zr", 0.0659, 0.8741, 0.8786], ["Zr", 0.0966, 0.7617, 0.7588], ["Sc", 0.1666, 0.6626, 0.6942]]}, "definitions": "The barrier for holes is the channel's valence edge less the insulator's, and that for electrons is the insulator's conduction edge less the channel's. By our own rule, the glass's valence edge passes over one filled level for every 20 anions, which in oxides usually puts it 0.2 to 0.7 eV under the highest, and with nitrogen can put it further. Its conduction edge passes over up to as many empty levels that are spread over fewer than ten atoms.", "notes_on_the_results": {"known_limit": "Against 12 measured cases on GaN and SiC, ten of this method's conduction edges were within about 0.8 eV, as often high as low. MgO's was about 3 eV too low, and that of an oxide of Al and Ti 1.5 eV too high. So a change in the barrier for electrons between insulators was no better than predicting none. "}, "run_times": ["r²SCAN and HSE06 on the channel's crystal (4 atoms): 11 s on 16 vCPUs (Intel Xeon).", "melt, quench and vibrations of the glass with PET-MAD, 6 runs (104 atoms): 1,438 to 1,556 s each on 4 vCPUs (AMD EPYC).", "r²SCAN relaxation of the glass in the DFT code, 6 runs (104 atoms): 113 to 595 s each on 16 vCPUs (AMD EPYC, Intel Xeon).", "levels of the glass in the DFT code, once with HSE06 and twice with dielectric-dependent PBE0, 6 runs (104 atoms): 227 to 418 s each on 16 vCPUs (AMD EPYC, Intel Xeon).", "melt and quench of the insulator on the channel with PET-MAD, 10 runs (288 atoms): 774 to 1,894 s each on 16 vCPUs (AMD EPYC).", "r²SCAN relaxation of the stack in the DFT code, 10 runs (378 atoms): 366 to 869 s each on 16 vCPUs (AMD EPYC, Intel Xeon)."]}